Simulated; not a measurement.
{"formula": "SrNi2Cu", "space_group": "R-3m", "property": "magnetocrystalline anisotropy and orbital moments", "method": {"name": "r²SCAN with spin–orbit coupling, in the projected form, by second variation, summed by tetrahedra", "program": "dft", "known_error": "On 20 ferromagnetic metals in our tests, given their measured structures and orders, it had the measured easy direction for 16 and the anisotropy constant within a factor of two for 10, but another order can reverse its sign. r²SCAN has no unique form for spins that can tilt. On 60 random magnets with small cells, in the DFT code but with smearing, older PAW data and coarser k-meshes, the spin–orbit part in its multicollinear form, which we trust less, differed from the projected form's by a median of 21%, and had the other sign for 6. In the projected form, second variation came within 10% of self-consistent runs for 56 of the 58 of those that had both."}, "notes": ["The anisotropy is for 0 K, and includes the dipolar energy. We haven't tested the orbital moments against measurements."], "caution": "The crystal's structure or ground state is in some doubt; see the notes after the results.", "structure": {"cell": {"a": 4.101, "c": 15.304}, "sites": [["Sr", "3a", 0, 0, 0], ["Ni", "6c", 0, 0, 0.1823], ["Cu", "3b", 0, 0, 0.5]], "relaxed_in": "r²SCAN", "starting_structure": "a calculated one from the Alexandria database"}, "values": {"anisotropy_constant_MJ_per_m3": 0.0005, "anisotropy_energy_meV_per_magnetic_atom": 0.0001, "easy_axis": "c", "direction_is_clear_of_the_k_point_error": false, "orbital_moments_μB": {"spins along c": {"Ni": 0.024}, "spins along a": {"Ni": 0.014}}}, "ground_state": {"method": "r²SCAN", "program": "dft", "energy_above_hull_meV_per_atom": 25, "magnetic_order": "ferromagnetic", "kind_of_order_is_decided_in_this_method": false}, "notes_on_the_results": {"notes": ["Spin–orbit coupling is added to the collinear state by second variation. In r²SCAN the spin moments within atomic spheres are Ni 0.18 μB.", "The easy axis comes out as c. Spins at right angles to it, along a, cost 0.0001 meV per magnetic atom more, so K = 0.0005 MJ/m³, to within about 0.0209 from the k-points and how they are summed. K is too near its error, so which direction is easier isn't settled.", "In meV per magnetic atom, the energy along a less that along c is made of +0.0101 from spin–orbit coupling in second variation with smearing, −0.0097 from removing the smearing and −0.0003 from the dipolar fields between the atoms (without a sample's shape). Half the change in each element's spin–orbit energy is Sr +0.0001, Ni +0.0169, Cu −0.0072. That splits what two elements cause together equally between them, and would add up to the first part if second order were exact. The shares leave out what removing the smearing adds, so they are at best a rough guide to which element causes the anisotropy.", "Orbital moments are means over a site's atoms, projected on orthogonalised (Löwdin) atomic orbitals, in second variation, and positive where parallel to the atom's spin.", "The dipolar part is summed over the spin density of the run without spin–orbit coupling. It leaves out each atom's field on itself, taking an atom to be all the points that lie nearest to it. With touching spheres as the atoms, it would be −0.0004 meV per magnetic atom, in place of −0.0003.", "In its projected form, r²SCAN sees the spin density only along the direction that is being tested, so a tilt of the spins away from that direction has no exchange field.", "The finest k-mesh has 5,400 points. The directions' energies are summed on it by tetrahedra, which have no smearing but converge more slowly with the k-mesh. The density, the spin and orbital moments and the elements' shares have a Gaussian smearing of 0.1 eV. The PAW data and the cutoff, of 528 eV, are the defaults of the DFT code.", "The remaining notes are on the crystal's structure and ground state.", "Another structure of this formula, one from Alexandria in space group R3m, lies 10 meV per atom below the crystal.", "The magnetic order is undecided, since the lowest states are too close to rank with confidence. DFT often gives a metal weak moments that the real one lacks, so this one's may not be real."]}, "run_times": {"this_property": ["r²SCAN single point (4 atoms, 675 k-points, spin-polarised): 14 s on 4 vCPUs (Intel Xeon).", "NumPy and SciPy, dipolar sum over the spin density: 2 s on 4 vCPUs (Intel Xeon).", "r²SCAN single point with force-theorem magnetic anisotropy, continued from the converged state (4 atoms, 675 k-points, 5,400-point k-mesh for the non-self-consistent bands, spin-polarised): 1.7 min on 4 vCPUs (Intel Xeon).", "Together these used 7.8 vCPU-minutes."]}}